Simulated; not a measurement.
{"formula": "Sr2Au3Zn4In", "space_group": "P-4m2", "property": "relaxed structure and formation energy", "method": {"name": "r²SCAN", "program": "our DFT code", "known_error": "On alloys and other crystals with few anions or none in our tests, it missed measured formation enthalpies by 0.05 eV per atom and volumes by 1.5% on average. Its competing phases and elements may have used any of our builds. Put on one zero, their energies agreed within 0.13 meV per atom in nine of ten, but about one magnetic run in fifty ended in another state."}, "notes": ["A learned potential took the relaxation's first steps, and DFT finished it. No distortion of lower symmetry was looked for, except any that an order of spins or orbitals brings, so the crystal may be unstable against one.", "The values with spin–orbit coupling rest on a further run, with no atom moved. All the others leave it out. In our tests on six compounds, our DFT code and VASP differed by 0.01 eV per atom on average in the coupling's effect on the formation energy.", "The hull is built from a list of measured and predicted phases of these elements, in the same method. Most of those were relaxed by a learned potential and then loosely by DFT, which in a few left the potential's cell as it was.", "In our tests the cohesive energies of 22 transition metals missed by 0.4 eV per atom on average, and a compound carries its elements' errors in proportion.", "The states at the Fermi level are averaged over about 0.1 eV.", "A label such as Au1 counts that element's sites, in the structure's order.", "The formation energy is relative to fcc Sr (ferromagnetic in r²SCAN, unlike the real metal; the moments lower that metal by about 8 meV per Sr atom), fcc Au, hcp Zn and tetragonal In.", "Our list of phases has no other structure of this formula, so none was compared."], "structure": {"cell": {"a": 4.391, "c": 11.221}, "sites": [["Sr", "2g", 0, 0.5, 0.2556], ["Au", "1a", 0, 0, 0], ["Au", "2g", 0, 0.5, 0.6293], ["Zn", "1c", 0.5, 0.5, 0.5], ["Zn", "1d", 0, 0, 0.5], ["Zn", "2g", 0, 0.5, 0.8593], ["In", "1b", 0.5, 0.5, 0]], "relaxed_in": "r²SCAN", "before_relaxation": {"source": "a calculated one from the Alexandria database", "space_group": "P-4m2", "cell": {"a": 4.389, "c": 11.621}, "sites": [["Sr", "2g", 0, 0.5, 0.2578], ["Au", "1a", 0, 0, 0], ["Au", "2g", 0, 0.5, 0.6317], ["Zn", "1c", 0.5, 0.5, 0.5], ["Zn", "1d", 0, 0, 0.5], ["Zn", "2g", 0, 0.5, 0.8554], ["In", "1b", 0.5, 0.5, 0]]}}, "values": {"formation_energy_eV_per_atom": -0.514, "energy_above_hull_meV_per_atom": 16, "cohesive_energy_eV_per_atom": 2.73, "band_gap_eV": 0.0, "states_at_fermi_level_per_eV_per_atom": 0.48, "unenhanced_sommerfeld_coefficient_mJ_per_K2_per_mol_of_atoms": 1.13, "density_g_per_cm3": 8.77, "volume_Å3_per_atom": 21.63, "magnetic_order": "none", "formation_energy_with_spin_orbit_eV_per_atom": -0.525, "band_gap_with_spin_orbit_eV": 0.0, "states_at_fermi_level_with_spin_orbit_per_eV_per_atom": 0.48, "dimensions_of_bonding": 3, "is_polar": false, "nearest_neighbours_Å": {"Au–Zn": 2.58, "Zn–In": 2.7, "Sr–Zn": 3.36}, "neighbours": {"Sr": "8 Zn (4 at 3.36 and 4 at 3.51 Å), 6 Au (4 at 3.36 and 2 at 3.61 Å) and 2 In at 3.61 Å", "Au1": "4 Zn at 2.70 Å, 4 In at 3.10 Å and 4 Sr at 3.61 Å [distorted cuboctahedron]", "Au2": "5 Zn (1 at 2.58 and 4 at 2.63 Å) and 4 Sr at 3.36 Å", "Zn1 and Zn2": "4 Au at 2.63 Å, 4 Zn at 3.10 Å and 4 Sr at 3.51 Å [distorted cuboctahedron]", "Zn3": "3 Au (1 at 2.58 and 2 at 2.70 Å), 2 In at 2.70 Å and 4 Sr at 3.36 Å", "In": "4 Zn at 2.70 Å, 4 Au at 3.10 Å and 4 Sr at 3.61 Å [distorted cuboctahedron]"}, "lowest_mixture_of_other_formulas": [{"formula": "SrAu2Zn2", "space_group": "I4/mmm", "share_of_atoms": 0.525, "formation_energy_eV_per_atom": -0.558, "structure_is_from": "OQMD"}, {"formula": "Sr4Zn51", "space_group": "R-3", "share_of_atoms": 0.205, "formation_energy_eV_per_atom": -0.219, "structure_is_from": "the Materials Project"}, {"formula": "SrAuIn", "space_group": "Pnma", "share_of_atoms": 0.181, "formation_energy_eV_per_atom": -0.745, "structure_is_from": "the Materials Project"}, {"formula": "Sr2Au3In4", "space_group": "P-62m", "share_of_atoms": 0.089, "formation_energy_eV_per_atom": -0.649, "structure_is_from": "the Materials Project"}], "energy_above_that_mixture_meV_per_atom": 16}, "notes_on_the_results": {"notes": ["No lower state came from starting with parallel spins."]}, "run_times": {"relaxation_and_ground_state": ["The learned potential PET-MAD, first guess at the structure, which DFT may not use (10 atoms): 13 s on 4 vCPUs (AMD EPYC).", "Our DFT code, r²SCAN single point, 5 runs (10 atoms): from 14 s (144 k-points, light settings) to 30 s (384 k-points) on 4 vCPUs (AMD EPYC), summing to 1.9 min.", "Our DFT code, r²SCAN relaxation, 2 runs (10 atoms): 11 s (196 k-points, 4 steps) and 19 s (384 k-points, 5 steps) on 16 vCPUs (AMD EPYC).", "Our DFT code, r²SCAN single point with band energies (10 atoms, 196 k-points, bands at 121 k-points): 16 s on 16 vCPUs (AMD EPYC).", "Our DFT code, r²SCAN single point with density of states (10 atoms, 147 k-points, 1,176-point k-mesh for the density of states): 11 s on 16 vCPUs (AMD EPYC).", "Our DFT code, r²SCAN+SOC single point with density of states (10 atoms, 147 k-points, 1,176-point k-mesh for the density of states): 43 s on 16 vCPUs (AMD EPYC).", "Together these used 35 vCPU-minutes."]}}